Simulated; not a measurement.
{"property": "binding energies and charge levels of a defect pair", "host": "β-Si₃N₄", "formula": "Si3N4", "space_group": "P6_3/m", "defect": "Al on a site of Si next to Ge on a site of Si", "symbol": "Al_Si–Ge_Si", "method": "The defects' values and the gaps are calculated by DFT, and not measured. The main ones are the hybrid HSE06's, with PBE0's and r²SCAN's beside them where those were obtained. The program is the DFT code, a plane-wave PAW code, at 420 eV, with one mean-value k-point in each supercell. In every functional the cell is held at r²SCAN's lattice, and the host's sites and the distances between them are r²SCAN's. At each charge r²SCAN relaxed many starts in the small cell (sites, bonds made or broken, spins and random moves), and the best of those in the main cell. HSE06 then relaxed the best few at the charges that might be stable, with further starts where a carrier might settle on one atom. PBE0, whose gap is wider, relaxed HSE06's lowest states again. Charged cells have Kumagai and Oba's correction (Phys. Rev. B 89, 195205), by our own code, with the static permittivity. Band edges are the perfect crystal's in the same functional, a hybrid's from a coarse mesh plus r²SCAN's change to a fine one, and they aren't shifted to the measured gap. As a check of the size, r²SCAN's lowest structures were relaxed again in the large cell. There is no spin–orbit coupling, dispersion term or vibrational energy. Each run's spin is collinear and fixed. Open shells with no net spin were tried only on dangling bonds in a covalent crystal, or where some moments had turned over by themselves. Holes on separate anions were mostly tried only with parallel spins, so their net spin is undecided.", "known_error": "Against 60 measured levels of pairs, most of them in Si and none a deep one in an oxide, this method's HSE06 missed by 0.09 eV on average and by at most 0.42, so close levels or spins may be in the wrong order, and 14 of the 60 came out metastable or at or beyond a band's edge. Against 18 measured binding energies HSE06 missed by 0.21 eV on average and by at most 0.74, nearly always binding too strongly. Other functionals' values weren't checked against measurements. Levels in wide-gap oxides and nitrides are probably less sure, since they move with the share of exact exchange. The large cell moved about 95% of r²SCAN's levels and bindings by 0.09 eV or less, though it tends to move a layered host's further. Searching 61 defects again, with three times the random moves, found a lower state in HSE06 for 5 of them, by 0.2 to 0.5 eV, and at 7 of 183 stable charges.", "definitions": "The two parts are nearest neighbours of their kinds of site, except where an atom has left its site and joins them, and an interstitial lies beside its partner or on an atom beside it. A binding energy is the separate parts' energy less the pair's, so it's positive where they attract. At a fixed charge the parts share it in the cheapest way that their counted states allow, which may leave a hole (h⁺) or an electron (e⁻) to the crystal. At a given Fermi level each has its own stable charge, and electrons come and go at that level. A neutral defect is the lowest of its neutral state and its charged ones with their carriers given to the crystal, at the band's edge or self-trapped. Each charge has the lowest sites, shape and spin that were found for it, so a level may join states on unlike sites. Levels are thermodynamic. Stable charges, structures and unlabelled values are HSE06's. A level at or just beyond an edge is of a localised state, and may lie inside the real gap, above all where HSE06's is too narrow. Another functional's values are for the same charges, from its own valence band, and may lie outside its own gap. They're left out where no such state was obtained in it, or its lowest isn't counted. A state isn't counted if a carrier has over 30% of its weight spread on the far half of the atoms, so shallow, hydrogen-like levels are missing, and such a donor or acceptor shows as charged across the gap. Nor is one in which the host breaks down at an extreme charge, by joining its anions with more holes than the parts bring or by further atoms leaving their sites, though most that have a milder charge's shape do count, as do most pairs with v_O at +2. Such states weren't searched in full. A state's energy is its cell's less the perfect cell's, with its electrons exchanged at the valence band's top and no reservoir for its atoms. Its nearest atoms are in Å from its middle. An atom's moment is the spin in its share of the cell, which can be a neighbour's dangling bond's. A small v is a vacancy.", "notes_with_values_in_HSE06_unless_they_name_another_method": ["Some of these results are doubtful; see the notes after them."], "band_gap_eV": {"HSE06": 5.78, "PBE0": 6.54, "r2SCAN": 4.99}, "binding_energies": {"at_fixed_charge": [{"reaction": "Al_Si(0) + Ge_Si(0) → Al_Si–Ge_Si(0)", "binding_eV": {"HSE06": -0.06, "PBE0": -0.06, "r2SCAN": -0.06, "r2SCAN_in_the_large_cell": -0.06}}, {"reaction": "Al_Si(-1) + Ge_Si(0) → Al_Si–Ge_Si(-1)", "binding_eV": {"HSE06": -0.05, "PBE0": -0.05, "r2SCAN": -0.05, "r2SCAN_in_the_large_cell": -0.05}}, {"reaction": "Al_Si(-1) + Ge_Si(-2) → Al_Si–Ge_Si(-3)", "binding_eV": {"HSE06": -0.67, "PBE0": -0.68, "r2SCAN": -0.68, "r2SCAN_in_the_large_cell": -0.59}}], "by_fermi_level_in_HSE06": [{"fermi_level": "the valence band's top", "reaction": "Al_Si(0) + Ge_Si(0) → Al_Si–Ge_Si(0)", "binding_eV": {"HSE06": -0.06}}, {"fermi_level": "mid-gap", "reaction": "Al_Si(-1) + Ge_Si(0) → Al_Si–Ge_Si(-1)", "binding_eV": {"HSE06": -0.05}}, {"fermi_level": "the conduction band's bottom", "reaction": "Al_Si(-1) + Ge_Si(-2) → Al_Si–Ge_Si(-3)", "binding_eV": {"HSE06": -0.67}}], "between_neutral_defects_in_HSE06": {"binding_eV": {"HSE06": -0.06}, "with_their_carriers_in_the_crystal": []}, "further_apart_in_r2SCAN": {"charge": -1, "about": "Some pairings beyond nearest neighbours, on the nearest pair's kinds of site, each relaxed once at its spin, with no search. A negative energy means that it's bound more strongly.", "pairings": [{"sites_apart_Å": 3.89, "energy_above_the_nearest_pair_eV": {"r2SCAN": -0.09}}]}}, "stable_charges_in_HSE06": [0, -1, -3], "charge_transition_levels": [{"transition": "(0/-1)", "above_valence_band_eV": {"HSE06": 0.59, "PBE0": 0.96, "r2SCAN": 0.18, "r2SCAN_in_the_large_cell": 0.17}, "below_conduction_band_in_HSE06_eV": 5.19}, {"transition": "(-1/-3)", "above_valence_band_eV": {"HSE06": 5.06, "PBE0": 5.44, "r2SCAN": 4.34, "r2SCAN_in_the_large_cell": 4.3}, "below_conduction_band_in_HSE06_eV": 0.72}], "levels_of_metastable_charges_between": [{"transition": "(-2/-3)", "above_valence_band_eV": {"HSE06": 4.02, "r2SCAN": 3.3}, "below_conduction_band_in_HSE06_eV": 1.75}], "parts_alone": {"Al_Si": {"stable_charges_in_HSE06": [0, -1], "charge_transition_levels": [{"transition": "(0/-1)", "above_valence_band_eV": {"HSE06": 0.59, "PBE0": 0.97, "r2SCAN": 0.18, "r2SCAN_in_the_large_cell": 0.17}, "below_conduction_band_in_HSE06_eV": 5.18}]}, "Ge_Si": {"stable_charges_in_HSE06": [0, -2], "charge_transition_levels": [{"transition": "(0/-2)", "above_valence_band_eV": {"HSE06": 4.74, "PBE0": 5.13, "r2SCAN": 4.03, "r2SCAN_in_the_large_cell": 4.03}, "below_conduction_band_in_HSE06_eV": 1.03}], "levels_of_metastable_charges_between": [{"transition": "(0/-1)", "above_valence_band_eV": {"HSE06": 5.65, "r2SCAN": 4.94}, "below_conduction_band_in_HSE06_eV": 0.13}, {"transition": "(-1/-2)", "above_valence_band_eV": {"HSE06": 3.84, "r2SCAN": 3.12}, "below_conduction_band_in_HSE06_eV": 1.94}]}}, "states": [{"method": "HSE06", "charge": 0, "stable_for_fermi_levels_eV": [0.0, 0.59], "net_spin_μB": 1, "structure": "One Ge lies on a 4-fold site of Si, with 4 N at 1.77 to 1.85 Å. One Al lies on a 4-fold site of Si, with 4 N at 1.80 to 1.91 Å. Those two atoms are 2.94 Å apart. Its largest moments, in μB, are 0.66 on N and 0.15 on N.", "energy_eV": {"HSE06": -3556.689}, "of_which_Kumagai_Oba_correction_eV": 0, "nearest_atoms": ["Ge 0.02 -0.01 -1.47", "Al -0.02 0.01 1.47", "N 0.03 1.01 -0.02", "N 0.01 0.97 3.00", "N -1.43 -1.13 1.44", "N 0.00 0.95 -3.01", "N -1.42 -1.12 -1.47", "N 1.48 -1.14 -1.35", "N 1.49 -1.15 1.41"]}, {"method": "HSE06", "charge": -1, "stable_for_fermi_levels_eV": [0.59, 5.06], "net_spin_μB": 0, "structure": "One Al lies on a 4-fold site of Si, with 4 N at 1.82 to 1.84 Å. One Ge lies on a 4-fold site of Si, with 4 N at 1.78 to 1.83 Å. Those two atoms are 3.10 Å apart.", "energy_eV": {"HSE06": -3556.102}, "of_which_Kumagai_Oba_correction_eV": 0.172, "nearest_atoms": ["Al 1.12 0.78 -0.73", "Ge -1.12 -0.78 0.73", "N -0.35 -0.29 -0.80", "N 2.54 -0.36 -0.71", "N -1.37 -2.59 0.76", "N -0.30 -0.26 2.28", "N 1.07 1.76 -2.28", "N -2.80 -0.06 0.75", "N 1.06 1.74 0.84"]}, {"method": "HSE06", "charge": -2, "stable_for_fermi_levels_eV": null, "net_spin_μB": 1, "structure": "One Al lies on a 4-fold site of Si, with 4 N at 1.82 to 1.85 Å. One Ge lies on a 4-fold site of Si, with 4 N at 1.85 to 1.94 Å. Those two atoms are 3.16 Å apart. Its largest moments, in μB, are 0.34 on Ge, 0.17 on N and 0.17 on N.", "energy_eV": {"HSE06": -3550.014}, "of_which_Kumagai_Oba_correction_eV": 0.748}, {"method": "HSE06", "charge": -3, "stable_for_fermi_levels_eV": [5.06, 5.78], "net_spin_μB": 0, "structure": "One Ge lies between the sites, with 3 N at 1.96 to 2.00 Å. One Al lies on a 4-fold site of Si, with 4 N at 1.83 to 1.84 Å. A 4-fold site of Si is empty, 1.64 Å from the Ge and 4.63 Å from the Al. Those two atoms are 3.27 Å apart.", "energy_eV": {"HSE06": -3545.99}, "of_which_Kumagai_Oba_correction_eV": 1.744, "nearest_atoms": ["Ge -0.70 -0.30 0.00", "Al 1.35 2.24 0.00", "N 3.03 2.96 0.00", "N 0.48 2.72 -1.55", "N -0.86 -3.77 0.00", "N 0.48 2.72 1.55", "N 1.75 0.45 0.00", "N 0.20 -1.27 -1.51", "N 0.20 -1.27 1.51", "N -2.40 -1.27 0.00"]}, {"method": "HSE06", "charge": -4, "stable_for_fermi_levels_eV": null, "net_spin_μB": 1, "structure": "One Al lies on a 4-fold site of Si, with 4 N at 1.84 Å. One Ge lies between the sites, with 2 N at 1.97 to 2.06 Å. A 4-fold site of Si is empty, 5.54 Å from the Al and 1.89 Å from the Ge. Those two atoms are 3.68 Å apart. Its largest moments, in μB, are 0.51 on Ge.", "energy_eV": {"HSE06": -3539.369}, "of_which_Kumagai_Oba_correction_eV": 3.067}, {"method": "HSE06", "charge": -5, "stable_for_fermi_levels_eV": null, "net_spin_μB": 0, "structure": "One Al lies on a 4-fold site of Si, with 4 N at 1.83 to 1.84 Å. One Ge lies between the sites, with 3 N at 2.04 to 2.60 Å and 1 Si at 2.53 Å. A 4-fold site of Si is empty, 5.54 Å from the Al and 2.00 Å from the Ge. Those two atoms are 3.61 Å apart. Of the host's other atoms, these have drawn together: Si–N from 3.11 to 1.81 Å. Of the host's other atoms, these have drawn apart: Si–N from 1.73 to 2.32 Å.", "energy_eV": {"HSE06": -3533.233}, "of_which_Kumagai_Oba_correction_eV": 4.707}], "search": {"charges_tried": [-5, -4, -3, -2, -1, 0, 1], "r2SCAN_relaxations_in_the_small_cell": 429, "r2SCAN_relaxations_in_the_main_cell": 37, "HSE06_relaxations": 18}, "host_crystal": {"lattice": "relaxed in r²SCAN", "primitive_cell_Å": ["0.0000 0.0000 -2.9056", "3.8027 -6.5865 0.0000", "-7.6055 0.0000 0.0000"], "atoms_Å": ["Si -4.0126 -3.9121 -2.1792", "Si 0.2099 -2.6744 -0.7264", "Si 1.3817 -5.4311 -0.7264", "Si -5.1844 -1.1554 -2.1792", "Si -2.2112 -1.5190 -2.1792", "Si -1.5916 -5.0676 -0.7264", "N -3.8027 -2.1955 -2.1792", "N 0.0000 -4.3910 -0.7264", "N -2.4278 -4.6168 -2.1792", "N -1.3750 -1.9697 -0.7264", "N -4.8211 -4.4109 -0.7264", "N 1.0184 -2.1756 -2.1792", "N 1.4094 -6.3806 -2.1792", "N -5.2121 -0.2059 -0.7264"], "static_permittivity_in_r2SCAN_xx_yy_zz": [7.7, 7.7, 7.7], "supercells": {"small": {"atoms": 84, "nearest_image_Å": 9.6}, "main": {"atoms": 168, "nearest_image_Å": 13.2, "matrix": [[0, 2, 1], [0, 1, -1], [-4, -1, 0]], "k_point": [0.105, -0.188, -0.292]}, "large": {"atoms": 336, "nearest_image_Å": 16.3}}}, "notes_on_the_results": {"notes_with_values_in_HSE06_unless_they_name_another_method": ["Al_Si–Ge_Si(-3) has rearranged so that its parts' sites are 4.65 Å apart, against 2.91 Å for the nearest such sites, so its binding and levels aren't those of a plain pair on nearest sites.", "Al_Si–Ge_Si(-3) has more electrons than such parts usually hold, near the conduction band, so some may be the host's own."]}, "run_times": ["search of many r²SCAN relaxations, four at a time, in the small cell, 10 runs (84 atoms): 603 to 1,566 s each on 16 vCPUs (AMD EPYC, Intel Xeon).", "r²SCAN relaxation, in the main cell, 39 runs: 42 to 161 s each on 8 vCPUs (AMD EPYC).", "HSE06 band edges, in the primitive cell (14 atoms): 13 s on 32 vCPUs (AMD EPYC).", "r²SCAN band edges, in the primitive cell, 2 runs (14 atoms): 4 to 16 s each on 32 vCPUs (AMD EPYC).", "HSE06 relaxation, in the main cell, 19 runs: 5 to 29 s each on one H100.", "r²SCAN relaxation, in the large cell: 35 s on 32 vCPUs (AMD EPYC).", "r²SCAN relaxation, in the large cell, 3 runs: 5 to 7 s each on one H100.", "PBE0 relaxation, in the main cell, 4 runs: 5 to 9 s each on one H100.", "PBE0 band edges, in the primitive cell (14 atoms): 11 s on 32 vCPUs (AMD EPYC)."]}